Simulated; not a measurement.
{"formula": "Cu2Zn8Ga", "space_group": "C2/m", "property": "orbital make-up of the electronic states", "method": {"name": "r²SCAN, with Löwdin's projections of the states", "program": "our DFT code", "known_error": "In our tests on 61 crystals, our DFT code and VASP agreed within 0.05 eV on a centre and 1 point on a share nine times in ten, but another choice of orbitals often changes a share by 10 to 60% of itself, and typically moves a centre by 0.1 eV, or by 0.3 for an early metal's d and 0.7 for a metal's p."}, "notes": ["Our DFT code projects the states on free atoms' orbitals, made orthogonal by Löwdin's method, and our own script averages over energy, so counts and shares are approximate.", "A shell's centre is the mean energy of the middle 80% of its filled states, over all its element's atoms, and its marks are the means around their 10% and 90% points. Its count includes its share of the bonds, so a formally empty shell has one too.", "In our tests against measurement (in arXiv:1505.05245 and arXiv:2007.11150), r²SCAN put the d states of Zn and Cd 1.6 to 3.2 eV too high.", "Energies are from the Fermi level, and states are counted down to −12 eV, or −17 for Zn 3d, Ga 4s and Ga 4p. A shell may have gaps between its marks, so its centre is a mean and needn't be a level. Weight in a distant band can pull a mark far out, and the centre too.", "Densities of states are of both spins, and are converged to about 5%, except beside narrow peaks and in dips. Those at the Fermi level are averaged over about 0.1 eV, so beside a steep edge they take in its tail."], "caution": "Some of these results are doubtful; see the notes after them.", "values": {"filled_shells": {"Cu 3d": {"electrons_per_atom": 9.8, "centre_eV": -3.38, "lower_mark_eV": -4.3, "upper_mark_eV": -2.7}, "Zn 3d": {"electrons_per_atom": 10.0, "centre_eV": -7.79, "lower_mark_eV": -8.4, "upper_mark_eV": -7.3}, "Ga 4s": {"electrons_per_atom": 1.7, "centre_eV": -6.8, "lower_mark_eV": -10.1, "upper_mark_eV": -2.2}, "Ga 4p": {"electrons_per_atom": 3.5, "centre_eV": -3.75, "lower_mark_eV": -8.2, "upper_mark_eV": -0.8}}, "states_at_the_fermi_level_per_eV_per_atom": 0.19, "mean_states_per_eV_per_atom_in_ranges_from_the_fermi_level": {"−1.5 to 0 eV": 0.29, "−0.3 to 0 eV": 0.23, "0 to 0.3 eV": 0.19, "0 to 1.5 eV": 0.23}, "shares_at_the_fermi_level_percent": {"Ga 4p": 13, "Cu 3d": 4, "Ga 4s": 2, "Zn 3d": 2, "the rest": 79}, "states_at_the_fermi_level_per_eV_per_atom_of_its_element": {"Cu 3d": 0.043, "Zn 3d": 0.005, "Ga 4s": 0.044, "Ga 4p": 0.28}}, "structure": {"cell": {"a": 6.332, "b": 11.645, "c": 4.694, "beta": 110.97}, "sites": [["Cu", "4g", 0, 0.2988, 0], ["Zn", "4h", 0, 0.2276, 0.5], ["Zn", "4i", 0.4193, 0, 0.7218], ["Zn", "8j", 0.2108, 0.1152, 0.1744], ["Ga", "2c", 0, 0, 0.5]], "relaxed_in": "r²SCAN", "starting_structure": "a calculated one from the Alexandria database"}, "ground_state": {"method": "r²SCAN", "program": "our DFT code", "energy_above_hull_meV_per_atom": 121, "magnetic_order": "none"}, "notes_on_the_results": {"notes": ["Within 1.5 eV of the Fermi level the density of states, per eV and atom and averaged over about 0.1 eV, is highest (0.33) at the lower end of that range. Within 1.5 eV of the Fermi level it is lowest (0.19) at +0.15 eV.", "The rest of the states lies in shells that aren't named, such as most elements' outer s, or in no orbital, as between the atoms. At the Fermi level it is so large that the named shells are a poor description. Most metals' empty p shells aren't projected on, so their neighbours' counts and shares take in part of that weight."]}, "run_times": {"this_property": ["Our DFT code, r²SCAN single point with density of states (11 atoms, 392 k-points, 2,535-point k-mesh for the density of states): 31 s on 16 vCPUs (AMD EPYC)."]}}